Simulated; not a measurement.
{"formula": "AsP5", "space_group": "Cm", "property": "point defect", "of": {"defect": "As vacancy"}, "method": {"name": "HSE06 supercell at one k-point, with the atoms held where r²SCAN+rVV10 left them after a search in PBEsol, and corrected for its size", "program": "VASP 6.6.1, with our DFT code for the band gap and the permittivities, our DFT code for the step to the valence-band top, and pydefect 0.10.1 for the correction", "known_error": "This sort of defect wasn't checked systematically, but donors' levels deeper than 0.1 eV were 0.3 eV from measured ones on average, and anion vacancies' 0.5 eV. Any check of this hybrid's levels against measurement, here or in the notes, used r²SCAN's step from the supercell's highest filled level to the valence-band top. None was repeated with the hybrid's own step, which is used here. That step is calculated in our DFT code, and is taken to be the same in VASP."}, "notes": ["Only the nearest neighbours are listed, so longer bonds may be left out."], "caution": "Some of these results are doubtful; see the notes after them.", "structure": {"cell": {"a": 10.765, "b": 3.351, "c": 8.118, "beta": 121.87}, "sites": [["As", "2a", 0, 0, 0], ["P", "2a", 0.0369, 0, 0.4886], ["P", "2a", 0.2589, 0, 0.1387], ["P", "2a", 0.4263, 0, 0.7675], ["P", "2a", 0.6025, 0, 0.701], ["P", "2a", 0.7919, 0, 0.3449]], "relaxed_in": "r²SCAN+rVV10", "starting_structure": "a calculated one from the Alexandria database"}, "values": {"host_band_gap_eV": 0.77, "stable_charges": [0, -1], "transition_levels": [{"charges": "0/-1", "above_valence_band_eV": null, "below_conduction_band_eV": null}]}, "ground_state": {"method": "r²SCAN+rVV10", "program": "our DFT code", "energy_above_hull_meV_per_atom": 30, "magnetic_order": "none"}, "notes_on_the_results": {"notes": ["Charges from +3 to −1 were calculated, in a supercell of 48 atoms whose images lie 10.5 Å apart. There, at one mean-value k-point, away from Γ, VASP relaxed 16 defect structures with PBEsol, and then, with r²SCAN+rVV10, the best at each charge that the defect held. A relaxation stops, often at its first step in the second functional, once it is predicted to gain under 4 meV more in the first or 8 meV in the second, and that gain is counted. One that runs out of steps may have up to 50 meV left. The size correction (after Kumagai and Oba) uses a static permittivity of 8.3 to 12.9 by axis, from our DFT code's perturbation theory with r²SCAN. That functional gives this crystal a direct gap of only 0.41 eV, so the permittivity is a rough one, from a coarse k-mesh that avoids the points of high symmetry.", "VASP then ran HSE06 on three of the defect's structures and on the perfect cell, with the atoms held. Those are the states that were stable in r²SCAN or might become so, and the hybrid hasn't tested any other charge. The valence-band top is the perfect cell's highest level, moved by HSE06's own step from its k-point to the true top, and the gap of 0.8 eV is HSE06's by our DFT code. The step from the perfect cell's highest filled level to the valence-band top is 0.41 eV, by two HSE06 runs in our DFT code on r²SCAN+rVV10's structures: the perfect supercell at its one k-point, and the crystal's own cell on a k-mesh. Having only one k-point shifts that level, usually downwards through the exact exchange, and counting the step from it cancels that error.", "A carrier is widely spread in the hybrid. In so small a cell its exchange with itself and the size correction then make its level too deep, so that isn't settled. In our tests such acceptors came out 0.15 to 0.35 eV deeper than measured.", "As the Fermi level rises through the gap, the defect's charge goes from 0 to −1. (0/−1) isn't settled, and came out 0.15 eV above the valence-band top and 0.62 eV below the conduction-band bottom. No positive state was found to be stable in the gap (though the crossing (+1/0) lies only 0.30 eV inside the valence band).", "Counting from the valence-band top, the study from r²SCAN+rVV10's energies, in the same gap, has (0/−1) shallow, about 0.053 eV from the valence-band top by a hydrogen-like model.", "At a charge of 0, with one unpaired electron and 46% of the atoms' spin on one As, one P atom nearby moves 1.6 Å towards the site, and then has 3 P at 2.28 to 2.38 Å. At a charge of −1, one P atom nearby moves 1.4 Å towards the site, and then has 3 P at 2.31 to 2.40 Å.", "At a charge of 0 a carrier has a wide orbital, which in so small a cell gains up to 0.13 eV too much by exchange with itself, so it may be bound that much less.", "The remaining notes are on the crystal's structure and ground state.", "In r²SCAN+rVV10, a gap as narrow as this crystal's is often half the real one, or less."]}, "run_times": {"this_property": ["Our DFT code, r²SCAN single point, 2 runs (6 atoms): 6 s (81 k-points) and 12 s (300 k-points) on 4 vCPUs (AMD EPYC).", "Our DFT code, r²SCAN single point with band energies (6 atoms, 200 k-points, bands at 285 k-points): 12 s on 16 vCPUs (AMD EPYC).", "Our DFT code, r²SCAN single point with band energies (6 atoms, 200 k-points, bands at 16 k-points): 11 s on 4 vCPUs (AMD EPYC).", "Our DFT code, HSE06 single point with band energies (6 atoms, 135 k-points, bands at 5 k-points): 1.9 min on 16 vCPUs (Intel Xeon).", "Our DFT code, r²SCAN single point with band energies (6 atoms, 144 k-points, bands at 4 k-points): 5 s on 4 vCPUs (AMD EPYC).", "Our DFT code, r²SCAN DFPT permittivity and Born charges with their ground state (6 atoms, 81 k-points): 38 s on 16 vCPUs (AMD EPYC).", "Our DFT code, r²SCAN DFPT Γ-point phonons with their ground state (6 atoms, 81 k-points): 2.4 min on 16 vCPUs (AMD EPYC).", "pydefect, finite-size charge corrections, 18 runs: 2 to 3 s each on 4 vCPUs (AMD EPYC), summing to 39 s.", "Our DFT code, HSE06 single point of the perfect supercell for the step to the valence-band top (48 atoms, 1 k-point): 6 s on 16 vCPUs (Intel Xeon).", "Our DFT code, HSE06 single point with band edges for the step to the valence-band top (6 atoms, 160 k-points): 7 s on 16 vCPUs (Intel Xeon).", "Its runs, timed or not, include those on the perfect crystal, and the semilocal search for the defect's structures."]}}